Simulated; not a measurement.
{"formula": "C8H10Cl2MnN4O2", "space_group": "C2/c", "property": "band gap", "method": {"name": "HSE06, without phonons or spin–orbit coupling", "program": "dft", "known_error": "We have no test on such magnets, and in our tests on 44 magnetic insulators of 3d metals HSE06 missed the measured gap by 0.7 eV on average."}, "notes": ["Excitations within a partly filled d shell can absorb light far below this gap.", "Coordinates of k are in the reciprocal axes of the conventional cell.", "The remaining notes are on the crystal's structure and ground state.", "r²SCAN+rVV10 can choose the wrong magnetic order, or give one to a crystal that really has none."], "values": {"band_gap_eV": 2.84, "gap_type": "direct", "valence_top_at": "zone-boundary point k = (0, 0, 0.5)", "conduction_bottom_at": "zone-boundary point k = (0, 0, 0.5)", "least_direct_gap_eV": 2.84}, "structure": {"cell": {"a": 17.497, "b": 7.918, "c": 9.915, "beta": 123.67}, "sites": [["Mn", "4e", 0, 0.2191, 0.25], ["C", "8f", 0.0443, 0.0375, 0.5632], ["C", "8f", 0.1612, 0.2192, 0.631], ["C", "8f", 0.1628, 0.0488, 0.8279], ["C", "8f", 0.206, 0.1691, 0.7914], ["O", "8f", 0.0774, 0.2726, 0.9482], ["N", "8f", 0.0815, 0.0165, 0.2139], ["N", "8f", 0.0806, 0.1524, 0.5159], ["H", "8f", 0.0757, 0.3571, 0.8754], ["H", "8f", 0.0803, 0.3383, 0.0338], ["H", "8f", 0.1894, 0.3132, 0.5907], ["H", "8f", 0.1939, 0.0023, 0.9504], ["H", "8f", 0.2273, 0.2804, 0.1163], ["Cl", "8f", 0.1146, 0.4212, 0.2806]], "relaxed_in": "r²SCAN+rVV10", "starting_structure": "a measured one from the Crystallography Open Database"}, "ground_state": {"method": "r²SCAN+rVV10", "program": "dft", "energy_above_hull_meV_per_atom": 200, "band_gap_eV": 1.39, "magnetic_order": "antiferromagnetic"}, "notes_on_the_results": {"notes": ["The remaining notes are on the crystal's structure and ground state.", "Its volume ends 6% smaller than in the measured structure from which it began. The calculation leaves out thermal and zero-point expansion."]}, "run_times": {"this_property": ["HSE06 single point with band energies (54 atoms, 16 k-points, bands at 4 k-points, spin-polarised): 2.8 min on 16 vCPUs (AMD EPYC)."]}}